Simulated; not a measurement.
{"formula": "LiCdBO3", "space_group": "P-6", "property": "Seebeck coefficient against doping and temperature", "of": {"carriers": "holes"}, "method": {"name": "Boltzmann equation at a constant relaxation time, on r²SCAN's bands with spin–orbit coupling", "program": "The DFT code and BoltzTraP2 26.3.1", "known_error": "In our only tests with gaps over 1 eV in r²SCAN, on three oxides and TiCoSb, whose gaps reach 2.2 eV, it fell short of all 14 measured coefficients, typically by a third."}, "notes": ["BoltzTraP2 interpolated the bands from 65 k-points that symmetry leaves distinct, and misses further points near the edges by about 1 meV.", "Each mass is that of one parabolic band with as many holes and the same conductivity or Seebeck coefficient.", "The values without an axis are for grains of all orientations side by side.", "While one sign of carrier conducts, the coefficient depends on how the relaxation time changes with energy, and not on its length. The second set of values has scattering in proportion to the density of states, which in doped crystals missed measurements by more, nearly always falling short, and sometimes had the wrong sign.", "The highest power factor is sought among the dopings of 10¹⁷ to 10²¹ per cm³ that give the coefficient the carriers' own sign, and leave the Fermi level within 0.5 eV of the gap.", "Doping only moves the Fermi level in the static crystal's bands, which is crude at 10²¹ per cm³. Phonon drag and polarons are left out, and whether the crystal can be so doped or so heated isn't calculated.", "The remaining notes are on the crystal's structure and ground state.", "The gap in r²SCAN is typically 20 to 30% too narrow, by our tests."], "structure": {"cell": {"a": 8.312, "c": 3.255}, "sites": [["Li", "3j", 0.3832, 0.0413, 0], ["Cd", "3k", 0.0302, 0.7027, 0.5], ["B", "1a", 0, 0, 0], ["B", "1c", "1/3", "2/3", 0], ["B", "1f", "2/3", "1/3", 0.5], ["O", "3j", 0.1915, 0.1055, 0], ["O", "3j", 0.2276, 0.4755, 0], ["O", "3k", 0.5402, 0.1446, 0.5]], "relaxed_in": "r²SCAN", "starting_structure": "a measured one from the Crystallography Open Database"}, "values": {"net_doping_per_cm3": [1e+18, 1e+19, 1e+20, 1e+21], "seebeck_coefficient_microvolt_per_K": {"300 K": [588, 391, 202, 58], "600 K": [674, 476, 280, 99], "900 K": [722, 524, 327, 140]}, "seebeck_coefficient_with_scattering_by_density_of_states_microvolt_per_K": {"300 K": [532, 335, 154, 26], "600 K": [621, 423, 229, 53], "900 K": [669, 470, 273, 84]}, "seebeck_coefficient_by_axis_microvolt_per_K": {"a": {"300 K": [587, 390, 201, 54], "600 K": [670, 472, 276, 93], "900 K": [717, 518, 321, 133]}, "c": {"300 K": [590, 392, 204, 68], "600 K": [682, 484, 289, 112], "900 K": [734, 536, 339, 153]}}, "conductivity_over_relaxation_time_1e18_per_ohm_m_s": {"300 K": [0.013, 0.13, 1.3, 11], "600 K": [0.011, 0.11, 1.1, 9.1], "900 K": [0.0089, 0.089, 0.87, 7.1]}, "conductivity_over_relaxation_time_by_axis_1e18_per_ohm_m_s": {"a": {"300 K": [0.014, 0.14, 1.3, 12], "600 K": [0.012, 0.12, 1.2, 9.4], "900 K": [0.0092, 0.092, 0.9, 7.2]}, "c": {"300 K": [0.011, 0.11, 1.1, 9.9], "600 K": [0.0099, 0.099, 0.98, 8.7], "900 K": [0.0082, 0.082, 0.81, 7.0]}}, "fermi_level_below_the_valence_band_top_eV": {"300 K": [-0.11, -0.05, 0.02, 0.16], "600 K": [-0.28, -0.16, -0.04, 0.13], "900 K": [-0.48, -0.3, -0.12, 0.09]}, "conductivity_mass_in_electron_masses": {"300 K": [2.2, 2.2, 2.2, 2.6], "600 K": [2.5, 2.5, 2.5, 3.1], "900 K": [3.2, 3.2, 3.2, 4.0]}, "seebeck_mass_in_electron_masses": {"300 K": [2.1, 2.1, 2.1, 2.0], "600 K": [2.0, 2.0, 2.0, 1.8], "900 K": [2.0, 2.0, 1.9, 1.8]}, "highest_power_factor_over_relaxation_time_1e10_W_per_m_K2_s": {"300 K": 5.8, "600 K": 12, "900 K": 15}, "doping_at_that_power_factor_per_cm3": {"300 K": 3e+20, "600 K": 4e+20, "900 K": 6e+20}, "seebeck_coefficient_at_that_power_factor_microvolt_per_K": {"300 K": 130, "600 K": 168, "900 K": 181}, "gap_of_these_bands_eV": 2.73}, "ground_state": {"method": "r²SCAN", "program": "dft", "energy_above_hull_meV_per_atom": 0, "magnetic_order": "none"}, "notes_on_the_results": {"notes": ["The bands have a gap of 2.73 eV, against a gap of 2.74 eV without spin–orbit coupling.", "Within 0.3 eV of their top, the valence bands have maxima at A (one valley). Valleys with a barrier of under 15 meV between them count as one."]}, "run_times": {"this_property": ["r²SCAN+SOC single point with band energies, 3 runs (18 atoms, 63 k-points): from 7 s (bands at 12 k-points) to 17 s (bands at 58 k-points) on 16 vCPUs (AMD EPYC), summing to 36 s.", "BoltzTraP2, band interpolation and Boltzmann transport (18 atoms, 18 bands, 65 irreducible k-points): 7 s on 4 vCPUs (Intel Xeon).", "BoltzTraP2, band interpolation and search for valleys (18 atoms, 18 bands, 65 irreducible k-points): 2 s on 4 vCPUs (Intel Xeon).", "Together these used 10 vCPU-minutes."]}}